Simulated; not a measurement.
{"step": "H in the O vacancy → the vacancy + H on a nearby anion, in a cell of charge +1", "site": "a vacancy of O", "place": "6.7 Å into the amorphous InGa₃Zn₂O₈ from interface 2, amorphous InGa₃Zn₂O₈ over amorphous Al₂O₃", "stack": "amorphous Al₂O₃ on amorphous InGa₃Zn₂O₈", "series": ["the reactions of one O vacancy (at O95, a vacancy of O) in a stack of amorphous Al₂O₃ on amorphous InGa₃Zn₂O₈, by the reagent", "the step H in the O vacancy → the vacancy + H on a nearby anion, in a cell of charge +1, at the O vacancy of amorphous InGa₃Zn₂O₈ in a stack of amorphous Al₂O₃ on amorphous InGa₃Zn₂O₈, by its depth at interface 2, amorphous InGa₃Zn₂O₈ over amorphous Al₂O₃", "H in the O vacancy → the vacancy + H on a nearby anion, in a cell of charge +1, at the vacancy that O95 leaves in a stack of amorphous Al₂O₃ on amorphous InGa₃Zn₂O₈, and in stacks made from the same glass, by the channel's share of In among In and Ga"], "model": "The clean cell has 270 atoms and is 11.0 × 11.0 Å in the plane. It repeats 14 Å of amorphous InGa₃Zn₂O₈ and 11 Å of amorphous Al₂O₃, with no vacuum. The periodic stack has 14 Å of amorphous InGa₃Zn₂O₈ and 11 Å of amorphous Al₂O₃, with two abrupt interfaces and no hydrogen. Both glasses were melted and quenched together, with walls to keep their cations from mixing, on the learned potential NEP89, and then annealed on the learned potential PET-MAD, while a restraint kept the layers from polarising along the normal. This one was chosen from 8 that r²SCAN relaxed, by their energies, gaps, built-in fields and odd coordinations. It was quenched as InGaZnO₄, and Ga then replaced half of the In, evenly in depth and on the sites with fewer neighbours. r²SCAN aged it by keeping whichever of 1022 local disturbances lowered it, and relaxed its atoms and its period at a fixed area. The glass rearranged on that replacement, with atoms moving by up to 2.2 Å, so a site may have other neighbours than in the InGaZnO₄ stack. It is one model of many possible local structures.", "method": "Plane-wave PAW DFT in our DFT code, with waves that fade out about a cutoff of 510 eV and end at 561, the one k-point (¼, ¼, ¼) and 0.01 eV of Gaussian smearing. A model of springs sketched routes for this step, with its possible partners and the sides from which they meet. A learned potential followed those, and proposed 4 routes. The meta-GGA r²SCAN took a single point at each one's top, and relaxed the ends of the lowest 3, with all atoms free in a fixed lattice. It ran a climbing-image nudged elastic band of five inner images on 3 of them, and the one with about the lowest top is given, with a preference for the named bonds and for low ends. The screened hybrid HSE06 then relaxed that route's ends and band again. The values in the double range-separated hybrid HISS are single points on HSE06's structures. A charge's periodic images are removed by this study's own solution of Komsa and Pasquarello's model for layered dielectrics. A band edge is the bulk's in the same functional, lined up by the potential in its layer. Every functional's start, top and end were solved with a search for lower electronic states. This is one step at one site of one model, and another mechanism can be lower. The energies have no vibrations, tunnelling or temperature.", "known_errors": "Against 10 measured activation energies of H₂'s reaction with dangling bonds and of the H's loss, with zero-point terms, HSE06 was 0.35 eV off on average (16% of their size). That missed our marks, but beat predicting no change between like cases. The others' mean misses were: HISS 0.36 eV (17%), r²SCAN 0.39 eV (18%). At the Si and Ge of a channel, its barriers counted from H₂ in the gas were on average 0.33 eV too low (21%), and its energies to free an H atom 0.48 eV too high (18%). Some of the measured barriers count from H₂ dissolved in the oxide, which could move that first error by 0.1 eV (6%) either way. Those are all in Si, SiGe, SiC or SiO₂, and no other material's, passivant's or step's energy was checked. In 162 cases drawn at random, a wider search from another seed found a top over 0.1 eV lower in r²SCAN for 11, by up to 1.05 eV (65% of its barrier). In 124 cases, VASP's r²SCAN barrier on the same structures differed by 0.01 eV on average (0.9%).", "notes": ["In HSE06 the path passes a well of at least 0.41 eV, so it is more than one step, and only one of its tops was climbed.", "In r²SCAN the program warned that an end may lie above its minimum, which would make the barrier from it too low.", "In r²SCAN the path passes a well of at least 0.40 eV, so it is more than one step, and only one of its tops was climbed.", "In r²SCAN the path dips at least 0.07 eV under its end on that side of the top, so the barrier from that dip is higher.", "In r²SCAN another route's end, with the products placed otherwise, lies 0.12 eV under this one's, so the barrier from there is that much higher.", "The two paths differ in whether Ga29–O64 changes, so some of the functionals' spread may come from that."], "conventions": "The reaction energy is the end's less the start's. Each is this route's own local minimum, with the reactants or the products side by side, and their lowest form can lie well under it. Atoms keep their numbers in the clean stack, but for added ones and the site's own H, which follow those, and z runs across the layers. Each near atom is given in one periodic image, so a bond may cross the cell's edge. An IAO charge is an atom's charge in our DFT code's intrinsic atomic orbitals. This thin cell's gap is wider than the bulk's, so it can hold a carrier on atoms that it would leave in a thick layer.", "bonds_in_HSE06": {"broken": ["Ga13–H271", "Ga17–O131", "Ga29–O64"], "formed": ["Ga13–Ga17", "Ga29–O104", "Ga29–O261", "O64–H271"]}, "barrier_eV": {"HSE06": 1.35, "HISS": 1.66, "r²SCAN": 1.24}, "reverse_barrier_eV": {"HSE06": 1.7, "HISS": 1.85, "r²SCAN": 1.54}, "reaction_energy_eV": {"HSE06": -0.34, "HISS": -0.19, "r²SCAN": -0.29}, "agreement_of_the_functionals": {"spread_of_the_barrier": "0.42 eV, or 31% of HSE06's barrier", "all_give_the_reaction_energy_one_sign": true}, "paths": {"HSE06": {"distance_along_it_angstrom": [0.0, 0.79, 1.79, 2.97, 3.71, 5.0, 6.17], "uncorrected_energy_eV": [0.0, 0.21, 1.36, -0.29, -0.2, 0.12, -0.33], "lengths_angstrom": {"Ga13–Ga17": [3.25, 3.13, 2.85, 2.54, 2.53, 2.5, 2.48], "Ga13–H271": [1.64, 1.65, 1.83, 2.69, 2.83, 2.88, 3.65], "Ga17–O131": [2.02, 2.11, 2.34, 2.74, 2.75, 2.85, 2.95], "Ga17–H271": [1.99, 1.84, 1.98, 2.59, 2.51, 2.28, 2.39], "Ga29–O64": [1.89, 1.92, 1.92, 1.93, 1.97, 2.47, 2.32], "Ga29–O104": [2.42, 2.27, 2.22, 2.24, 2.21, 1.97, 2.04], "Ga29–O261": [2.66, 2.4, 2.28, 2.14, 2.11, 2.04, 2.17], "O64–H271": [2.79, 2.63, 2.38, 2.61, 2.25, 1.06, 1.0]}}, "r²SCAN": {"distance_along_it_angstrom": [0.0, 1.59, 2.61, 3.34, 4.5, 5.54, 6.48], "uncorrected_energy_eV": [0.0, 1.26, -0.23, -0.35, -0.04, 0.05, -0.29], "lengths_angstrom": {"Ga13–Ga17": [3.24, 2.85, 2.56, 2.52, 2.51, 2.48, 2.47], "Ga13–H271": [1.63, 1.81, 2.55, 2.85, 2.85, 3.05, 3.67], "Ga17–O131": [2.03, 2.32, 2.67, 2.79, 2.75, 2.9, 2.95], "Ga17–H271": [1.98, 1.97, 2.5, 2.68, 2.43, 2.28, 2.4], "Ga29–O104": [2.38, 2.21, 2.21, 2.18, 2.15, 1.98, 2.06], "Ga29–O261": [2.59, 2.23, 2.11, 2.1, 2.07, 2.07, 2.16], "O64–H271": [2.81, 2.41, 2.57, 2.7, 1.91, 1.0, 1.01]}}}, "hydrogen's_vibrations_in_r²SCAN": {"moving_atoms_with_all_others_held": ["H271"], "harmonic_modes_per_cm": {"start": [696, 794, 1607], "top": ["1217i", 1055, 1256], "end": [1089, 1176, 2794]}, "zero_point_energy_to_add_eV": {"barrier": {"H": -0.049, "D": -0.034}, "reverse_barrier": {"H": -0.17, "D": -0.12}, "reaction_energy": {"H": 0.122, "D": 0.086}}}, "rates": {"about": "Estimates as (kT/h) exp(−barrier/kT), with any zero-point term above, and with no entropy or tunnelling. They are for atoms that already lie as at that end, so the supply of a reactant isn't in them. A barrier under 0.15 eV has none, nor has a path with no top between its ends, or an end that is held or that lies over a dip. The isotope ratio is from the harmonic partition functions of the modes above. An error of 0.1 eV is a factor of 18 at 125 °C, and of 6 at 400 °C.", "forward at 125 °C": {"log10_per_second": {"HSE06": -3.5, "HISS": -7.5, "r²SCAN": -2.2}, "spread_in_decades": 5.3, "rate_over_that_with_D_for_every_moving_H": 1.7}, "forward at 400 °C": {"log10_per_second": {"HSE06": 3.4, "HISS": 1.1, "r²SCAN": 4.2}, "spread_in_decades": 3.1, "rate_over_that_with_D_for_every_moving_H": 1.5}, "reverse at 125 °C": {"log10_per_second": {"HSE06": -6.4, "HISS": -8.3, "r²SCAN": -4.4}, "spread_in_decades": 3.9, "rate_over_that_with_D_for_every_moving_H": 4.3}, "reverse at 400 °C": {"log10_per_second": {"HSE06": 1.7, "HISS": 0.6, "r²SCAN": 2.9}, "spread_in_decades": 2.3, "rate_over_that_with_D_for_every_moving_H": 2.4}}, "electrons_in_HSE06": {"gap of amorphous InGa₃Zn₂O₈, eV": 2.86, "start": {"iao_charges": {"H271": -0.19, "Ga13": 0.96, "Ga17": 1.05, "In23": 1.17, "O64": -0.76}, "localised orbitals over the valence edge of amorphous InGa₃Zn₂O₈": [{"eV": 4.32, "spin": "both", "filling": 0.0, "largest_shares": {"In23": 0.11, "H271": 0.05, "O258": 0.04, "O140": 0.04}}]}, "top": {"iao_charges": {"H271": 0.14, "Ga13": 0.81, "Ga17": 0.89, "In23": 1.15, "O64": -0.76}, "localised orbitals over the valence edge of amorphous InGa₃Zn₂O₈": [{"eV": 0.01, "spin": "both", "filling": 1.0, "largest_shares": {"O263": 0.17, "H271": 0.16, "Ga13": 0.09, "Ga17": 0.06}}, {"eV": 4.05, "spin": "both", "filling": 0.0, "largest_shares": {"In23": 0.15, "O258": 0.06, "Ga13": 0.05, "H271": 0.05}}]}, "end": {"iao_charges": {"H271": 0.38, "Ga13": 0.76, "Ga17": 0.73, "In23": 1.13, "O64": -0.68}, "localised orbitals over the valence edge of amorphous InGa₃Zn₂O₈": [{"eV": 0.02, "spin": "both", "filling": 1.0, "largest_shares": {"Ga17": 0.19, "Ga13": 0.17, "O243": 0.1, "O245": 0.05}}]}}, "ends_in_HSE06": {"start": [{"atom": "H271", "bonds_angstrom": {"Ga13": 1.635}}, {"atom": "Ga13", "bonds_angstrom": {"H271": 1.635, "O129": 1.804, "O85": 1.834, "O245": 1.856}, "bond_angles_degrees": [99.9, 108.8, 109.7, 111.3, 112.0, 115.0]}, {"atom": "Ga17", "bonds_angstrom": {"O64": 1.81, "O243": 1.822, "O238": 1.884, "O131": 2.024}, "bond_angles_degrees": [82.5, 83.9, 94.7, 96.1, 130.5, 132.4]}, {"atom": "In23", "bonds_angstrom": {"O258": 2.008, "O127": 2.128, "O232": 2.198, "O140": 2.199, "O227": 2.335}}, {"atom": "O64", "bonds_angstrom": {"Ga17": 1.81, "Ga29": 1.894, "Ga37": 1.934}, "bond_angles_degrees": [96.5, 128.3, 135.0]}], "end": [{"atom": "H271", "bonds_angstrom": {"O64": 0.998}}, {"atom": "Ga13", "bonds_angstrom": {"O129": 1.831, "O85": 1.878, "O245": 1.905, "Ga17": 2.482}, "bond_angles_degrees": [92.5, 92.9, 103.6, 108.0, 122.9, 128.0]}, {"atom": "Ga17", "bonds_angstrom": {"O243": 1.87, "O238": 1.93, "O64": 1.937, "Ga13": 2.482}, "bond_angles_degrees": [89.2, 91.1, 104.2, 110.4, 117.6, 146.2]}, {"atom": "In23", "bonds_angstrom": {"O258": 2.004, "O127": 2.14, "O232": 2.183, "O140": 2.189, "O227": 2.394}}, {"atom": "O64", "bonds_angstrom": {"H271": 0.998, "Ga17": 1.937, "Ga37": 2.027}, "bond_angles_degrees": [104.5, 109.9, 113.1]}]}, "near_atoms_in_HSE06_angstrom": {"start": {"H271": [-0.1, 1.38, 0.13], "O263": [0.14, -1.61, 0.28], "Ga13": [0.07, 0.92, 1.69], "Ga17": [1.32, 1.4, -1.27], "O64": [2.26, 0.03, -0.53], "O129": [-1.27, -0.23, 2.09], "Ga29": [1.9, -1.27, 0.79], "O245": [1.73, 0.17, 2.02], "O238": [0.21, 1.5, -2.79], "Ga24": [0.21, -3.2, -0.74], "O231": [0.99, -2.3, -2.31], "O243": [1.43, 3.19, -1.0], "O85": [0.09, 2.29, 2.9], "O104": [1.11, -2.28, 2.85], "In23": [-2.18, 3.0, -0.2], "O140": [-3.46, 1.48, 0.73], "O232": [-2.67, 1.94, -2.06], "Ga35": [-0.59, -2.14, -3.22], "O110": [2.68, -2.91, 0.55], "O131": [2.78, 1.35, -2.67], "Ga37": [3.93, 0.4, -1.44], "In36": [3.67, 1.17, 1.83], "O258": [-0.91, 4.01, 0.98], "Zn58": [0.28, 3.55, -2.74], "Ga19": [1.57, 1.04, -4.1], "O261": [4.44, -0.81, 1.43], "O242": [4.31, 1.78, -0.18], "In22": [2.86, -2.06, -3.23], "O203": [4.22, -1.42, -1.75]}, "top, those over 0.1 Å from the start": {"H271": [0.0, 0.0, 0.0], "O263": [0.2, -1.45, 0.26], "Ga13": [0.05, 0.93, 1.57], "Ga17": [1.11, 1.25, -1.06], "Ga29": [2.04, -1.26, 0.93], "Ga24": [0.32, -3.15, -0.75], "O243": [1.39, 3.07, -0.9], "O85": [0.03, 2.3, 2.8], "O104": [1.18, -2.2, 2.75], "O110": [2.6, -2.96, 0.43], "Zn58": [0.34, 3.47, -2.68], "O261": [4.23, -0.9, 1.45]}, "end, those over 0.1 Å from the start": {"H271": [1.57, -0.78, -1.32], "O263": [0.22, -1.61, 0.35], "Ga13": [-0.03, 0.95, 1.47], "Ga17": [0.7, 1.4, -0.86], "O64": [1.98, -0.05, -0.77], "Ga29": [1.97, -1.39, 1.12], "O245": [1.67, 0.26, 1.98], "Ga24": [0.33, -3.18, -0.68], "O231": [1.06, -2.15, -2.23], "O85": [0.01, 2.26, 2.82], "O104": [1.18, -2.21, 2.81], "O110": [2.55, -3.06, 0.48], "O131": [2.91, 1.42, -2.82], "Ga37": [3.8, 0.44, -1.54], "O258": [-1.02, 4.07, 0.95], "O261": [4.07, -0.93, 1.42], "O242": [4.17, 1.7, -0.17], "In22": [2.89, -2.07, -3.33], "O203": [4.09, -1.4, -1.72]}}, "other_routes_in_r²SCAN": ["Its top lies 0.17 eV over the given one's.", "Its top lies 0.12 eV over the given one's."], "run_times": ["r²SCAN relaxation in our DFT code (270 atoms): 85 s on 16 vCPUs (AMD EPYC).", "r²SCAN single point with a search for lower states in our DFT code, 4 runs (270 atoms): 132 to 137 s each on 16 vCPUs (AMD EPYC).", "sketches of the reaction's routes from a model of springs: 7 s on 2 vCPUs (AMD EPYC).", "searches for saddles and their ends with a learned potential, and not DFT (270 atoms): 37 s on one shared H100.", "r²SCAN single point in our DFT code, 4 runs (270 atoms): 42 to 58 s each on 16 vCPUs (AMD EPYC).", "r²SCAN relaxation of a reaction's end in our DFT code, 6 runs (270 atoms): 81 to 176 s each on 16 vCPUs (AMD EPYC, Intel Xeon).", "r²SCAN elastic band in our DFT code, 3 runs (270 atoms): 946 to 1,163 s each on 16 vCPUs (AMD EPYC, Intel Xeon).", "HSE06 relaxation in our DFT code (270 atoms): 25 s on one H200.", "HSE06 single point with a search for lower states in our DFT code (270 atoms): 588 s on 32 vCPUs (AMD EPYC).", "HSE06 relaxation of a reaction's end in our DFT code, 2 runs (270 atoms): 16 to 17 s each on one H200.", "HSE06 elastic band in our DFT code (270 atoms): 109 s on one H200.", "HSE06 single point with a search for lower states in our DFT code, 3 runs (270 atoms): 34 to 36 s each on one H200.", "HISS single point with a search for lower states in our DFT code, 3 runs (270 atoms): 54 to 63 s each on one H200.", "HISS single point with a search for lower states in our DFT code (270 atoms): 559 s on 32 vCPUs (AMD EPYC).", "r²SCAN displacements of hydrogen in our DFT code, 3 runs (270 atoms): 155 to 442 s each on 16 vCPUs (AMD EPYC, Intel Xeon)."]}